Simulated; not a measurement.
{"formula": "Na2AlCrF8", "space_group": "Cmmm", "property": "magnetic ground state among collinear orders", "method": {"name": "r²SCAN+U (U = 1 eV on Cr)", "program": "dft", "known_error": "On oxides and halides with a U in our tests, it told rightly whether a magnet has a net moment or is an antiferromagnet in 158 of 184, missed measured ordered moments by 0.3 μB on average, and gave an order to 10 of 11 that really have none. Its competing phases and elements may have used any of our builds. Put on one zero, their energies agreed within 0.13 meV per atom in nine of ten, but about one magnetic run in fifty ended in another state."}, "notes": ["The moments are spins alone, and a site's is that within a sphere whose radius is about 0.4 of its atom's shortest bond.", "A label such as F2 counts that element's sites, in the structure's order.", "In our tests on five chlorides and bromides, the gap in r²SCAN with a U was up to 1.5 eV too narrow. We have tested no fluoride, whose gap may be several eV too narrow."], "caution": "Some of these results are doubtful; see the notes after them.", "values": {"magnetic_order": "ferromagnetic", "kind_of_order_is_decided_in_this_method": false, "net_moment_μB_per_formula_unit": 3.0, "magnetisation_T": 0.24, "site_moments_μB": {"Cr": 2.36, "F2": 0.03}, "list_of_orders": [{"order": "spins opposed in none of the Cr–Cr pairs at 4.92 Å and all at 5.98 Å", "energy_meV_per_magnetic_atom": -0.1}, {"order": "spins opposed in half of the Cr–Cr pairs at 4.92 Å and all at 5.98 Å", "energy_meV_per_magnetic_atom": -0.1}, {"order": "parallel spins", "energy_meV_per_magnetic_atom": 0}, {"order": "spins opposed in half of the Cr–Cr pairs at 4.92 Å and none at 5.98 Å", "energy_meV_per_magnetic_atom": 0.0}, {"order": "spins opposed in all of the Cr–Cr pairs at 4.92 Å and all at 5.98 Å", "energy_meV_per_magnetic_atom": 0.0}]}, "structure": {"cell": {"a": 6.819, "b": 7.093, "c": 5.982}, "sites": [["Na", "4k", 0, 0, 0.2433], ["Al", "2b", 0.5, 0, 0], ["Cr", "2c", 0.5, 0, 0.5], ["F", "4g", 0.2441, 0, 0], ["F", "4h", 0.2271, 0, 0.5], ["F", "8n", 0, 0.3295, 0.2398]], "relaxed_in": "r²SCAN+U (U = 1 eV on Cr)", "starting_structure": "a calculated one from the Alexandria database"}, "ground_state": {"method": "r²SCAN+U", "program": "dft", "energy_above_hull_meV_per_atom": 49}, "notes_on_the_results": {"notes": ["By their coarse meshes of k-points, the list's energies can be several meV off.", "The lowest orders that were compared lie within 1 meV per magnetic atom of each other, so in this method the crystal would order only below about 10 K, if at all, unless other pairs of spins couple more strongly.", "The magnetic order is undecided, since the lowest states are too close to rank with confidence. One of them has opposed spins and no net moment, and the values are for another.", "No state is clearly lower than this one, of those found from seven collinear starts. The list's distances and energies, per Cr, are from rougher runs with fewer k-points, on the structure relaxed from parallel spins. With the full k-points, and relaxed only where that promised a gain, the best other state lies 0.1 meV per Cr lower. That is so slight that parallel spins are shown by convention. The gap depends on the order: in r²SCAN+U and on the same k-points, another state, with opposed spins and no net moment, has a gap that is 0.11 eV wider. The list leaves out further states, from +0.1 up."]}}